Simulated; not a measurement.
{"formula": "LaMoO4", "space_group": "Cmcm", "property": "electric field gradients and quadrupole couplings", "method": {"name": "r²SCAN+U (U = 2.7 eV on Mo)", "program": "dft", "known_error": "In our tests on 74 crystals, none a known magnet or with a U, 83 quadrupole couplings lay typically 10% from the measured ones, but small ones can be far off, and in four salts with nearly degenerate d orbitals Fe's Mössbauer splittings were mostly 1.6 to 3 times too large."}, "notes": ["The gradients are for atoms at rest. Vzz is the tensor's principal value of largest size. A coupling is the size of eQVzz/h, for the isotope's tabulated quadrupole moment Q (Stone, IAEA, INDC(NDS)-0833, 2021). A site's number counts its element's sites in the structure's order.", "The gradients are those of the magnetic state, whose order, uneven filling of the orbitals or slight distortion can give a site a gradient or an asymmetry that the structure's symmetry forbids. Where it makes a site's atoms differ, the largest is given. An NQR line leaves out the hyperfine field of that order, which would split it.", "The remaining notes are on the crystal's structure and ground state.", "The gap in r²SCAN+U may be too narrow, but a U on Mo or W can also open a gap in a crystal that is really a metal.", "r²SCAN+U can choose the wrong magnetic order, or give one to a crystal that really has none.", "A U can give moments to a compound with one d electron that really has none, as it does the metal SrVO₃, and VO₂, whose ions really pair."], "caution": "Some of these results are doubtful; see the notes after them.", "structure": {"cell": {"a": 3.953, "b": 10.797, "c": 8.573}, "sites": [["La", "4a", 0, 0, 0], ["Mo", "4c", 0, 0.2988, 0.25], ["O", "4c", 0, 0.134, 0.25], ["O", "4c", 0, 0.8479, 0.25], ["O", "8f", 0, 0.3808, 0.0564]], "relaxed_in": "r²SCAN+U (U = 2.7 eV on Mo)", "starting_structure": "a calculated one from the Alexandria database"}, "values": {"sites": {"La": {"Vzz_1e21_V_per_m2": -19.4, "asymmetry": 0.96, "Vzz_axis": "along a", "isotope": "139La", "quadrupole_coupling_size_MHz": 96.5, "highest_NQR_line_MHz": 18.6}, "Mo": {"Vzz_1e21_V_per_m2": -12.8, "asymmetry": 0.89, "isotope": "95Mo", "quadrupole_coupling_size_MHz": 6.79, "highest_NQR_line_MHz": 1.83}, "O1": {"Vzz_1e21_V_per_m2": -1.89, "asymmetry": 0.36, "isotope": "17O", "quadrupole_coupling_size_MHz": 1.17, "highest_NQR_line_MHz": 0.342}, "O2": {"Vzz_1e21_V_per_m2": -7.55, "asymmetry": 0.89, "isotope": "17O", "quadrupole_coupling_size_MHz": 4.68, "highest_NQR_line_MHz": 1.26}, "O3": {"Vzz_1e21_V_per_m2": -5.88, "asymmetry": 0.68, "isotope": "17O", "quadrupole_coupling_size_MHz": 3.64, "highest_NQR_line_MHz": 1.02}}}, "ground_state": {"method": "r²SCAN+U", "program": "dft", "energy_above_hull_meV_per_atom": 54, "magnetic_order": "antiferromagnetic"}, "notes_on_the_results": {"notes": ["Where the asymmetry is near 1, Vzz's sign and axis say little.", "The remaining notes are on the crystal's structure and ground state.", "The crystal's relaxation began in space group P2_1/c with 24 atoms in the primitive cell, and ended within 0.03 Å of the higher symmetry of space group Cmcm.", "Another structure of this formula, one from Alexandria in space group C2/c, lies 44 meV per atom below the crystal.", "The electrons with a U may settle in several states, and this is the lowest that a search found in this cell."]}, "run_times": {"this_property": ["r²SCAN+U single point with electric field gradients (24 atoms, 120 k-points, spin-polarised): 61 s on 16 vCPUs (AMD EPYC)."]}}